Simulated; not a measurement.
{"material": "Ba(110) on BeO(10−10) (wurtzite structure)", "family": "metal films on oxides and halides", "design": {"metal": "Ba(110)", "substrate": "BeO(10-10)"}, "interface": "Ba(110) on BeO(10−10) (wurtzite structure)", "metal_structure": "bcc", "model": "A clean film on a clean face, at 0 K. It is strained to a common cell with at least six of its atoms to a layer, and never to a smaller one or a multiple of that, even where the two lattices match, so it usually meets the face at many different sites. The work of adhesion is the work to part them, or twice the metal's surface energy if that is less. The contact angle follows from it by the Young–Dupré equation.", "method": "r²SCAN+rVV10 with PAW at 450 eV, in the DFT code. The learned potential PET-MAD searched for the face's reconstruction and the film's placing, and DFT relaxed the lowest that it found, with the ceramic's lower half held and the film's outer layers rigid. There is no dipole correction. Each material's crystal and surface energy, and an insulator's band edges, were calculated once beforehand, and aren't among this design's timed runs.", "check_against_measurements": {"summary": "The work of adhesion was compared with published wetting, mostly read at second hand (Harding 1970, Ogino 1973, Li 1992, Gladkikh 2015, and others). Nearly all is of liquid drops, whose works were divided by 0.78, the median ratio of the liquids' measured tensions to the calculated surface energies. On 46 pairs, changes were 0.73 J/m² off, against 0.84 for predicting none, but changes of substrate alone were no better than predicting none, and Fe, Co and Ni on silica came out about 1 J/m² too low. So the least change is supported only for a change of metal. A single contact angle, fitted to all pairs, does better, at 0.60. Pairs that reacted in the laboratory were left out, though some are allowed here, such as Ti on MgO. The angle was not scored, and the height and the barrier are unchecked. Three pairs that were found later, on Y₂O₃ and BaTiO₃, were missed by 0.4 to 0.6 J/m², and leave those figures nearly as they are. Only 16 of the listed crystals were compared, so the rest are unchecked, as are films of Sb, Bi and compounds.", "properties": {"work of adhesion": {"bar": "missed, with an error in a change of 0.73 J/m² where at most 0.45 was allowed, and 73% of signs right where 80% were needed", "least_change_taken_as_resolved": "0.8 J/m²"}}, "failed": {"a work of adhesion's change between two substrates": "an error in a change of 0.68 J/m², against a bar of 0.45 and 0.60 for predicting no change"}}, "caution": "Some of these results are doubtful; see the notes after them.", "work_of_adhesion_J_per_m2": 0.62, "work_to_part_J_per_m2": 0.62, "work_to_part_before_sides_relax_J_per_m2": 0.95, "work_to_part_by_PET_MAD_J_per_m2": 0.63, "given_back_as_sides_relax_J_per_m2": {"film": 0.13, "ceramic": 0.2}, "contact_angle_degrees": 56, "metal_surface_energy_J_per_m2": 0.4, "ceramic_surface_energy_mean_of_both_faces_J_per_m2": 1.71, "first_layer_above_highest_ceramic_atom_angstrom": 2.6, "first_layer_to_nearest_ceramic_atom": {"Ba–Be": {"least_angstrom": 3.16, "mean_angstrom": 3.31, "film_atoms": 6, "film_atoms_near_the_least": 6, "near_means_within_angstrom": 0.35}, "Ba–O": {"least_angstrom": 2.71, "mean_angstrom": 2.79, "film_atoms": 6, "film_atoms_near_the_least": 6, "near_means_within_angstrom": 0.35}}, "in_the_top_angstrom_of_a_cell_of_the_bare_face": "2 O and 2 Be", "area_angstrom2": 105.5, "film_principal_strains": [0.0056, -0.0146], "angle_as_laid_between_film_shortest_in_plane_bond_and_face_shortest_repeat_degrees": 19.8, "k_mesh": [6, 1, 1], "electron_barrier_with_HSE06_edges_eV": 3.55, "ceramic_HSE06_gap_on_its_mesh_eV": 9.63, "barrier_range_over_the_middle_atoms_eV": 0.54, "barrier_definition": "The bulk's HSE06 conduction edge, lined up on the electrostatic potential at the slab's middle atoms, less the slab's r²SCAN+rVV10 Fermi level. The range is the span of those atoms' line-ups. That span is between single sites of a thin, relaxed slab, and isn't the mean's error. In 173 test designs the innermost atoms alone moved the mean by at most about 0.25 eV.", "bulk_HSE06_and_r2SCAN_edges_seconds_on_16_CPUs": 11, "structure_relaxed_by_PET_MAD": {"cell_angstrom": [[0.0, 4.362, 0.0], [-24.18, 0.0, 0.0], [0.0, 0.0, 32.286]], "elements": ["Be", "Be", "Be", "Be", "Be", "Be", "Be", "Be", "Be", "O", "O", "O", "O", "O", "O", "O", "O", "O", "Be", "Be", "Be", "Be", "Be", "Be", "Be", "Be", "Be", "O", "O", "O", "O", "O", "O", "O", "O", "O", "Be", "Be", "Be", "Be", "Be", "Be", "Be", "Be", "Be", "O", "O", "O", "O", "O", "O", "O", "O", "O", "Be", "Be", "Be", "Be", "Be", "Be", "Be", "Be", "Be", "O", "O", "O", "O", "O", "O", "O", "O", "O", "Be", "Be", "Be", "Be", "Be", "Be", "Be", "Be", "Be", "O", "O", "O", "O", "O", "O", "O", "O", "O", "Be", "Be", "Be", "Be", "Be", "Be", "Be", "Be", "Be", "O", "O", "O", "O", "O", "O", "O", "O", "O", "Be", "Be", "Be", "Be", "Be", "Be", "Be", "Be", "Be", "O", "O", "O", "O", "O", "O", "O", "O", "O", "Be", "Be", "Be", "Be", "Be", "Be", "Be", "Be", "Be", "O", "O", "O", "O", "O", "O", "O", "O", "O", "Ba", "Ba", "Ba", "Ba", "Ba", "Ba", "Ba", "Ba", "Ba", "Ba", "Ba", "Ba", "Ba", "Ba", "Ba", "Ba", "Ba", "Ba", "Ba", "Ba", "Ba", "Ba", "Ba", "Ba"], "positions_angstrom": [[-18.807, 3.52, 5.75], [-16.121, 3.52, 5.75], [-13.434, 3.52, 5.75], [-10.747, 3.52, 5.75], [-8.06, 3.52, 5.75], [-5.374, 3.52, 5.75], [-2.687, 3.52, 5.75], [-0.0, 3.52, 5.75], [-21.494, 3.52, 5.75], [-18.808, 2.053, 5.5], [-16.121, 2.053, 5.5], [-13.434, 2.053, 5.5], [-10.748, 2.053, 5.5], [-8.061, 2.053, 5.5], [-5.374, 2.053, 5.5], [-2.688, 2.053, 5.5], [-0.001, 2.053, 5.5], [-21.494, 2.053, 5.5], [-20.151, 1.495, 6.079], [-17.464, 1.495, 6.079], [-14.778, 1.495, 6.079], [-12.091, 1.495, 6.079], [-9.404, 1.495, 6.079], [-6.717, 1.495, 6.079], [-4.031, 1.495, 6.079], [-1.344, 1.495, 6.079], [-22.838, 1.495, 6.079], [-20.151, 4.211, 6.15], [-17.464, 4.211, 6.15], [-14.778, 4.211, 6.15], [-12.091, 4.211, 6.15], [-9.404, 4.211, 6.15], [-6.718, 4.211, 6.15], [-4.031, 4.211, 6.15], [-1.344, 4.211, 6.15], [-22.838, 4.211, 6.15], [-20.15, 0.046, 7.84], [-17.464, 0.046, 7.84], [-14.777, 0.046, 7.84], [-12.09, 0.046, 7.84], [-9.404, 0.046, 7.84], [-6.717, 0.046, 7.84], [-4.03, 0.046, 7.84], [-1.344, 0.046, 7.84], [-22.837, 0.046, 7.84], [-20.15, 1.653, 7.819], [-17.464, 1.653, 7.819], [-14.777, 1.653, 7.819], [-12.09, 1.653, 7.819], [-9.404, 1.653, 7.819], [-6.717, 1.653, 7.819], [-4.03, 1.653, 7.819], [-1.344, 1.653, 7.819], [-22.837, 1.653, 7.819], [-18.807, 2.186, 8.544], [-16.12, 2.186, 8.544], [-13.434, 2.186, 8.544], [-10.747, 2.186, 8.544], [-8.06, 2.186, 8.544], [-5.373, 2.186, 8.544], [-2.687, 2.186, 8.544], [-0.0, 2.186, 8.544], [-21.494, 2.186, 8.544], [-18.807, 3.834, 8.544], [-16.12, 3.834, 8.544], [-13.434, 3.834, 8.544], [-10.747, 3.834, 8.544], [-8.06, 3.834, 8.544], [-5.373, 3.834, 8.544], [-2.687, 3.834, 8.544], [-0.0, 3.834, 8.544], [-21.494, 3.834, 8.544], [-18.805, -0.004, 10.105], [-16.119, -0.003, 10.11], [-13.434, 0.0, 10.104], [-10.741, 0.001, 10.101], [-8.057, 0.002, 10.111], [-5.376, 0.003, 10.103], [-2.685, 0.005, 10.105], [-0.002, 0.003, 10.112], [-21.502, 0.0, 10.105], [-18.806, 1.633, 10.164], [-16.12, 1.637, 10.164], [-13.436, 1.638, 10.16], [-10.747, 1.639, 10.159], [-8.059, 1.642, 10.157], [-5.372, 1.641, 10.159], [-2.684, 1.644, 10.159], [0.003, 1.644, 10.165], [-21.492, 1.637, 10.158], [-20.155, 2.204, 10.805], [-17.465, 2.213, 10.811], [-14.776, 2.218, 10.807], [-12.088, 2.217, 10.795], [-9.398, 2.224, 10.8], [-6.716, 2.224, 10.805], [-4.031, 2.221, 10.798], [-1.345, 2.231, 10.806], [-22.832, 2.22, 10.814], [-20.149, 3.817, 10.872], [-17.461, 3.823, 10.897], [-14.778, 3.827, 10.895], [-12.092, 3.826, 10.878], [-9.407, 3.831, 10.885], [-6.712, 3.831, 10.886], [-4.027, 3.831, 10.878], [-1.342, 3.839, 10.892], [-22.836, 3.83, 10.893], [-20.154, 3.645, 12.503], [-17.464, 3.628, 12.572], [-14.766, 3.636, 12.571], [-12.09, 3.64, 12.531], [-9.396, 3.638, 12.572], [-6.714, 3.64, 12.575], [-4.03, 3.647, 12.536], [-1.346, 3.654, 12.584], [-22.839, 3.646, 12.576], [-20.15, 1.999, 12.549], [-17.464, 1.983, 12.532], [-14.777, 1.99, 12.527], [-12.089, 1.996, 12.517], [-9.402, 1.994, 12.515], [-6.717, 1.995, 12.522], [-4.031, 2.001, 12.517], [-1.346, 2.01, 12.52], [-22.831, 2.002, 12.533], [-18.81, 1.293, 12.902], [-16.119, 1.288, 12.868], [-13.43, 1.298, 12.868], [-10.737, 1.294, 12.838], [-8.058, 1.285, 12.854], [-5.378, 1.295, 12.856], [-2.687, 1.305, 12.86], [-0.001, 1.31, 12.836], [-21.499, 1.317, 12.988], [-18.822, 4.18, 13.232], [-16.116, 4.189, 13.261], [-13.418, 4.198, 13.234], [-10.762, 4.2, 13.239], [-8.059, 4.192, 13.206], [-5.355, 4.2, 13.24], [-2.703, 4.209, 13.237], [0.002, 4.225, 13.245], [-21.474, 4.182, 13.237], [-40.166, 3.985, 16.176], [-35.9, 4.245, 15.941], [-32.108, 6.629, 16.636], [-28.272, 4.197, 16.042], [-23.966, 4.937, 16.345], [-44.357, 7.919, 15.718], [-42.36, 5.654, 19.449], [-38.038, 6.448, 19.552], [-34.113, 3.931, 19.868], [-30.053, 5.144, 19.795], [-26.178, 6.676, 19.587], [-22.097, 3.484, 19.769], [-40.19, 3.741, 23.244], [-36.16, 5.195, 23.244], [-32.13, 6.649, 23.244], [-28.1, 3.741, 23.244], [-24.07, 5.195, 23.244], [-44.22, 6.649, 23.244], [-42.205, 5.195, 26.786], [-38.175, 6.649, 26.786], [-34.145, 3.741, 26.786], [-30.115, 5.195, 26.786], [-26.085, 6.649, 26.786], [-22.055, 3.741, 26.786]]}, "structure_relaxed_by_DFT": {"cell_angstrom": [[0.0, 4.362, 0.0], [-24.18, 0.0, 0.0], [0.0, 0.0, 32.286]], "elements": ["Be", "Be", "Be", "Be", "Be", "Be", "Be", "Be", "Be", "O", "O", "O", "O", "O", "O", "O", "O", "O", "Be", "Be", "Be", "Be", "Be", "Be", "Be", "Be", "Be", "O", "O", "O", "O", "O", "O", "O", "O", "O", "Be", "Be", "Be", "Be", "Be", "Be", "Be", "Be", "Be", "O", "O", "O", "O", "O", "O", "O", "O", "O", "Be", "Be", "Be", "Be", "Be", "Be", "Be", "Be", "Be", "O", "O", "O", "O", "O", "O", "O", "O", "O", "Be", "Be", "Be", "Be", "Be", "Be", "Be", "Be", "Be", "O", "O", "O", "O", "O", "O", "O", "O", "O", "Be", "Be", "Be", "Be", "Be", "Be", "Be", "Be", "Be", "O", "O", "O", "O", "O", "O", "O", "O", "O", "Be", "Be", "Be", "Be", "Be", "Be", "Be", "Be", "Be", "O", "O", "O", "O", "O", "O", "O", "O", "O", "Be", "Be", "Be", "Be", "Be", "Be", "Be", "Be", "Be", "O", "O", "O", "O", "O", "O", "O", "O", "O", "Ba", "Ba", "Ba", "Ba", "Ba", "Ba", "Ba", "Ba", "Ba", "Ba", "Ba", "Ba", "Ba", "Ba", "Ba", "Ba", "Ba", "Ba", "Ba", "Ba", "Ba", "Ba", "Ba", "Ba"], "positions_angstrom": [[-18.807, 3.52, 5.75], [-16.121, 3.52, 5.75], [-13.434, 3.52, 5.75], [-10.747, 3.52, 5.75], [-8.06, 3.52, 5.75], [-5.374, 3.52, 5.75], [-2.687, 3.52, 5.75], [-0.0, 3.52, 5.75], [-21.494, 3.52, 5.75], [-18.808, 2.053, 5.5], [-16.121, 2.053, 5.5], [-13.434, 2.053, 5.5], [-10.748, 2.053, 5.5], [-8.061, 2.053, 5.5], [-5.374, 2.053, 5.5], [-2.688, 2.053, 5.5], [-0.001, 2.053, 5.5], [-21.494, 2.053, 5.5], [-20.151, 1.495, 6.079], [-17.464, 1.495, 6.079], [-14.778, 1.495, 6.079], [-12.091, 1.495, 6.079], [-9.404, 1.495, 6.079], [-6.717, 1.495, 6.079], [-4.031, 1.495, 6.079], [-1.344, 1.495, 6.079], [-22.838, 1.495, 6.079], [-20.151, 4.211, 6.15], [-17.464, 4.211, 6.15], [-14.778, 4.211, 6.15], [-12.091, 4.211, 6.15], [-9.404, 4.211, 6.15], [-6.718, 4.211, 6.15], [-4.031, 4.211, 6.15], [-1.344, 4.211, 6.15], [-22.838, 4.211, 6.15], [-20.15, 0.046, 7.84], [-17.464, 0.046, 7.84], [-14.777, 0.046, 7.84], [-12.09, 0.046, 7.84], [-9.404, 0.046, 7.84], [-6.717, 0.046, 7.84], [-4.03, 0.046, 7.84], [-1.344, 0.046, 7.84], [-22.837, 0.046, 7.84], [-20.15, 1.653, 7.819], [-17.464, 1.653, 7.819], [-14.777, 1.653, 7.819], [-12.09, 1.653, 7.819], [-9.404, 1.653, 7.819], [-6.717, 1.653, 7.819], [-4.03, 1.653, 7.819], [-1.344, 1.653, 7.819], [-22.837, 1.653, 7.819], [-18.807, 2.186, 8.544], [-16.12, 2.186, 8.544], [-13.434, 2.186, 8.544], [-10.747, 2.186, 8.544], [-8.06, 2.186, 8.544], [-5.373, 2.186, 8.544], [-2.687, 2.186, 8.544], [-0.0, 2.186, 8.544], [-21.494, 2.186, 8.544], [-18.807, 3.834, 8.544], [-16.12, 3.834, 8.544], [-13.434, 3.834, 8.544], [-10.747, 3.834, 8.544], [-8.06, 3.834, 8.544], [-5.373, 3.834, 8.544], [-2.687, 3.834, 8.544], [-0.0, 3.834, 8.544], [-21.494, 3.834, 8.544], [-18.803, 0.008, 10.133], [-16.119, 0.01, 10.136], [-13.436, 0.012, 10.134], [-10.748, 0.01, 10.132], [-8.059, 0.006, 10.133], [-5.373, 0.009, 10.135], [-2.686, 0.012, 10.135], [0.001, 0.014, 10.135], [-21.495, 0.012, 10.134], [-18.808, 1.647, 10.132], [-16.119, 1.651, 10.131], [-13.432, 1.65, 10.131], [-10.748, 1.649, 10.132], [-8.058, 1.648, 10.132], [-5.372, 1.647, 10.131], [-2.69, 1.652, 10.133], [0.0, 1.656, 10.134], [-21.49, 1.65, 10.132], [-20.148, 2.194, 10.85], [-17.465, 2.206, 10.836], [-14.774, 2.209, 10.839], [-12.094, 2.2, 10.846], [-9.405, 2.208, 10.828], [-6.71, 2.2, 10.84], [-4.036, 2.197, 10.85], [-1.35, 2.223, 10.827], [-22.827, 2.216, 10.834], [-20.151, 3.828, 10.844], [-17.463, 3.834, 10.855], [-14.774, 3.838, 10.857], [-12.091, 3.831, 10.848], [-9.404, 3.835, 10.854], [-6.714, 3.831, 10.856], [-4.03, 3.829, 10.85], [-1.343, 3.846, 10.859], [-22.837, 3.842, 10.857], [-20.151, 3.695, 12.504], [-17.47, 3.674, 12.556], [-14.761, 3.686, 12.557], [-12.095, 3.693, 12.523], [-9.418, 3.676, 12.548], [-6.695, 3.676, 12.544], [-4.038, 3.689, 12.523], [-1.35, 3.686, 12.578], [-22.824, 3.684, 12.567], [-20.146, 2.037, 12.536], [-17.461, 2.023, 12.494], [-14.779, 2.034, 12.502], [-12.09, 2.039, 12.523], [-9.397, 2.023, 12.493], [-6.718, 2.02, 12.507], [-4.036, 2.034, 12.53], [-1.348, 2.039, 12.491], [-22.832, 2.036, 12.497], [-18.79, 1.39, 13.096], [-16.12, 1.382, 13.005], [-13.446, 1.416, 13.116], [-10.737, 1.404, 13.062], [-8.059, 1.356, 12.975], [-5.385, 1.403, 13.161], [-2.685, 1.397, 13.051], [-0.0, 1.39, 12.928], [-21.498, 1.404, 13.125], [-18.818, 4.223, 13.182], [-16.117, 4.23, 13.195], [-13.42, 4.243, 13.198], [-10.756, 4.239, 13.185], [-8.058, 4.212, 13.186], [-5.363, 4.225, 13.199], [-2.7, 4.238, 13.196], [0.003, 4.258, 13.201], [-21.48, 4.232, 13.188], [-40.159, 3.839, 15.907], [-36.165, 4.168, 15.749], [-32.069, 7.881, 15.797], [-28.072, 3.921, 15.729], [-23.95, 4.517, 15.978], [-44.242, 8.018, 15.664], [-42.288, 5.508, 19.406], [-38.129, 6.456, 19.437], [-34.14, 3.825, 19.565], [-30.151, 5.598, 19.394], [-26.084, 6.53, 19.419], [-22.073, 3.522, 19.577], [-40.2, 3.766, 23.035], [-36.17, 5.22, 23.035], [-32.14, 6.675, 23.035], [-28.11, 3.766, 23.035], [-24.08, 5.22, 23.035], [-44.23, 6.675, 23.035], [-42.215, 5.22, 26.577], [-38.185, 6.675, 26.577], [-34.155, 3.766, 26.577], [-30.125, 5.22, 26.577], [-26.095, 6.675, 26.577], [-22.065, 3.766, 26.577]]}, "notes_on_the_results": {"warnings": ["The first layer's atoms have moved sideways against one another by 0.9 Å in rms, so that layer has turned or rearranged under the rest of the film, and the results are for that structure. In PET-MAD this placing takes 0.63 J/m² to part, against a median of 0.61 for all 16."]}, "run_times": ["search of a film's placings with PET-MAD (168 atoms): 255 s on 16 vCPUs (AMD EPYC).", "r²SCAN+rVV10 relaxation of a slab, 5 runs (24 to 168 atoms): 36 to 836 s each on 16 vCPUs (AMD EPYC, Intel Xeon).", "r²SCAN+rVV10 levels of a slab (168 atoms): 102 s on 16 vCPUs (AMD EPYC)."]}